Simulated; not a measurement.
{"formula": "SrSiO3", "space_group": "P2_1/c", "property": "Seebeck coefficient against doping and temperature", "of": {"carriers": "electrons"}, "method": {"name": "Boltzmann equation at a constant relaxation time, on HSE06's bands with spin–orbit coupling, as our own script fitted them to its levels and r²SCAN's", "program": "The DFT code and BoltzTraP2 26.3.1", "known_error": "In our only tests with gaps over 1 eV in r²SCAN, on three oxides and TiCoSb, whose gaps reach 2.2 eV, it fell short of all 14 measured coefficients, typically by a third. Our checks add no k-points between the lines that a note describes, so a value can occasionally be off by several times what they show, above all where many bands cross near an edge, as in a supercell."}, "notes": ["Each mass is that of one parabolic band with as many electrons and the same conductivity or Seebeck coefficient.", "The values without an axis are for grains of all orientations side by side. In so low a symmetry the axes are the conductivity's principal ones, which are found anew at each doping and temperature.", "While one sign of carrier conducts, the coefficient depends on how the relaxation time changes with energy, and not on its length. The second set of values has scattering in proportion to the density of states, which in doped crystals missed measurements by more, nearly always falling short, and sometimes had the wrong sign.", "The highest power factor is sought among the dopings of 10¹⁷ to 10²¹ per cm³ that give the coefficient the carriers' own sign, and leave the Fermi level within 0.5 eV of the gap.", "Doping only moves the Fermi level in the static crystal's bands, which is crude at 10²¹ per cm³. Phonon drag and polarons are left out, and whether the crystal can be so doped or so heated isn't calculated.", "The remaining notes are on the crystal's structure and ground state.", "The measured crystal that matches it was made under high pressure, and may be only metastable at normal pressure.", "A real form can lie above another if it is made at high pressure or temperature. DFT can also misrank two forms, as r²SCAN puts rutile above anatase, and hcp Co above bcc.", "The gap in r²SCAN is typically 20 to 30% too narrow, by our tests."], "caution": "Some of these results are doubtful; see the notes after them.", "values": {"net_doping_per_cm3": [1e+18, 1e+19, 1e+20, 1e+21], "seebeck_coefficient_microvolt_per_K": {"300 K": [-386, -196, -60, null], "600 K": [-476, -281, -111, null], "900 K": [-529, -332, -151, null]}, "seebeck_coefficient_with_scattering_by_density_of_states_microvolt_per_K": {"300 K": [-341, -157, -39, null], "600 K": [-429, -236, -77, null], "900 K": [-480, -285, -110, null]}, "seebeck_coefficient_by_axis_microvolt_per_K": {"best conducting": {"300 K": [-386, -196, -61, null], "600 K": [-476, -281, -111, null], "900 K": [-529, -332, -151, null]}, "second": {"300 K": [-385, -196, -60, null], "600 K": [-475, -280, -111, null], "900 K": [-529, -332, -151, null]}, "third": {"300 K": [-386, -196, -60, null], "600 K": [-476, -281, -111, null], "900 K": [-528, -332, -150, null]}}, "conductivity_over_relaxation_time_1e18_per_ohm_m_s": {"300 K": [0.064, 0.64, 6.2, null], "600 K": [0.063, 0.63, 6.1, null], "900 K": [0.061, 0.61, 6.0, null]}, "conductivity_over_relaxation_time_by_axis_1e18_per_ohm_m_s": {"best conducting": {"300 K": [0.067, 0.67, 6.4, null], "600 K": [0.066, 0.65, 6.3, null], "900 K": [0.064, 0.64, 6.2, null]}, "second": {"300 K": [0.064, 0.64, 6.1, null], "600 K": [0.063, 0.63, 6.1, null], "900 K": [0.061, 0.61, 6.0, null]}, "third": {"300 K": [0.062, 0.61, 5.9, null], "600 K": [0.06, 0.6, 5.8, null], "900 K": [0.059, 0.59, 5.7, null]}}, "fermi_level_above_the_conduction_band_bottom_eV": {"300 K": [-0.05, 0.02, 0.17, null], "600 K": [-0.16, -0.03, 0.16, null], "900 K": [-0.28, -0.1, 0.14, null]}, "conductivity_mass_in_electron_masses": {"300 K": [0.44, 0.44, 0.46, null], "600 K": [0.45, 0.45, 0.46, null], "900 K": [0.46, 0.46, 0.47, null]}, "seebeck_mass_in_electron_masses": {"300 K": [0.43, 0.43, 0.44, null], "600 K": [0.44, 0.44, 0.44, null], "900 K": [0.44, 0.44, 0.44, null]}, "highest_power_factor_over_relaxation_time_1e10_W_per_m_K2_s": {"300 K": 2.7, "600 K": 7.6, "900 K": 14}, "doping_at_that_power_factor_per_cm3": {"300 K": 3e+19, "600 K": 7e+19, "900 K": 1e+20}, "seebeck_coefficient_at_that_power_factor_microvolt_per_K": {"300 K": -128, "600 K": -133, "900 K": -138}, "gap_of_these_bands_eV": 6.51}, "structure": {"cell": {"a": 7.476, "b": 6.079, "c": 13.487, "beta": 117}, "sites": [["Sr", "4e", 0.2151, 0.0994, 0.1256], ["Sr", "4e", 0.2565, 0.5907, 0.3404], ["Si", "4e", 0.1586, 0.0881, 0.4081], ["Si", "4e", 0.4505, 0.6498, 0.1183], ["O", "4e", 0.0122, 0.6163, 0.8529], ["O", "4e", 0.0564, 0.176, 0.8997], ["O", "4e", 0.3072, 0.0898, 0.3441], ["O", "4e", 0.318, 0.0596, 0.5422], ["O", "4e", 0.3979, 0.629, 0.5471], ["O", "4e", 0.4333, 0.6737, 0.2312]], "relaxed_in": "r²SCAN", "starting_structure": "a measured one from the Crystallography Open Database"}, "ground_state": {"method": "r²SCAN", "program": "dft", "energy_above_hull_meV_per_atom": 26, "magnetic_order": "none"}, "notes_on_the_results": {"notes": ["The bands are r²SCAN's, corrected by a fit to HSE06's own levels at 35 k-points. Near the edges the fit misses a point that is left out of it by about 1 meV, on average.", "The bands have a gap of 6.51 eV, against a gap of 5.48 eV in r²SCAN with spin–orbit coupling.", "The sums count the calculated bands' states within 1.2 eV of the band edges, with BoltzTraP2's limit on the Fermi function's argument (fd._FD_XMAX) set to 60. For the second set, our script finds the mean squared velocity at each energy in bins of 0.005 meV, on up to eight randomly shifted k-meshes.", "BoltzTraP2 interpolated the bands from 508 k-points that symmetry leaves distinct, and misses further points near the edges by about 1 meV. The crystal's lattice planes lie up to 12.0 Å apart, so each k-point near a band edge was put on a line of 16 across the zone, at right angles to those planes. As a check, the sums were repeated with lines of half as many, and with a Fourier series that is smoother from one line to the next, each time with other random shifts. That changes the given tables of Seebeck coefficients and conductivities by 1% or less, with a coefficient's size taken as at least 86 μV/K and at most 500.", "A null Seebeck coefficient at one doping is where the Fermi level would lie over 0.5 eV beyond the gap, which wasn't calculated.", "The remaining notes are on the crystal's structure and ground state.", "The crystal lies 26 meV per atom above another structure of this formula, a measured one (COD 2006166) in space group C2/c."]}, "run_times": {"this_property": ["r²SCAN+SOC single point with band energies, 5 runs (40 atoms, 18 k-points): from 28 s (bands at 5 k-points) to 88 s (bands at 37 k-points) on 16 vCPUs (AMD EPYC), summing to 5.2 min.", "Gaussian-process model of a hybrid's correction to the bands, 3 runs: 1 to 2 s each on 4 vCPUs (AMD EPYC), summing to 5 s.", "HSE06+SOC single point with band energies, 5 runs (40 atoms, 8 k-points, bands at 6 k-points, light settings): 1.7 to 2.1 min each on 32 vCPUs (AMD EPYC), summing to 9.8 min.", "r²SCAN+SOC single point with band energies, 7 runs (40 atoms, 18 k-points): from 86 s (bands at 58 k-points) to 8.1 min (bands at 59 k-points) on 16 vCPUs (Intel Xeon), summing to 27 min.", "BoltzTraP2, band interpolation and Boltzmann transport, 3 runs (40 atoms, 24 bands): from 38 s (258 irreducible k-points) to 49 s (508 irreducible k-points) on 4 vCPUs (Intel Xeon), summing to 2.1 min.", "Together these used 14 vCPU-hours."]}}